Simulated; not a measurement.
{"formula": "TaC", "space_group": "Fm-3m", "property": "the elastic constants, and the bulk, shear and Young's moduli", "method": {"name": "small strains, starting from the crystal as relaxed in vdW-DF2", "program": "VASP 6.6.1", "run_in": "vdW-DF2", "as_run": ["VASP strained the relaxed crystal, in vdW-DF2."], "in_general": "The cell is strained slightly along each independent direction, its atoms are relaxed, and the elastic constants are read from the stresses, in the ground state's own method and magnetic order. The moduli are Hill's means for a dense polycrystal at 0 K. They say how a perfect crystal gives at first, and nothing of when it yields or breaks. Our DFT code, VASP or ABINIT gives the forces and stresses, and our own scripts fit the constants to them. Outside our DFT code they also relax the atoms, and they correct VASP's stress for its cutoff."}, "notes": ["VASP strained the relaxed crystal, in vdW-DF2."], "values": {"bulk_modulus_in_GPa": 285, "shear_modulus_in_GPa": 188, "Young's_modulus_in_GPa": 463}, "structure": {"cell": {"a": 4.554}, "sites": [["Ta", "4a", 0, 0, 0], ["C", "4b", 0.5, 0.5, 0.5]], "relaxed_in": "vdW-DF2", "starting_structure": "a measured one from the Crystallography Open Database"}, "notes_on_the_results": {"notes": ["Elastic constants in GPa (atoms relaxed under strains of about 2%): C₁₁ = 611, C₁₂ = 122, C₄₄ = 158.", "A polycrystal, by Hill's mean: bulk modulus 285 GPa, shear modulus 188 GPa, Young's modulus 463 GPa, Poisson's ratio 0.23."]}, "run_times": {"this_calculation": ["The learned potential PET-OMat, finite-difference Hessian to precondition DFT's relaxation, 2 runs (2 atoms): 1 s each on 4 vCPUs (AMD EPYC).", "VASP, vdW-DF2 relaxation in a fixed cell for the elastic constants, 2 runs (2 atoms, 25×25×25 k-mesh, 1 step): 93 to 94 s each on 16 vCPUs (AMD EPYC).", "Together these used 50 vCPU-minutes."]}}